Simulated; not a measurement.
{"formula": "Ta4FeGe", "space_group": "P4/mcc", "property": "plasma frequency and Fermi velocity", "method": {"name": "r²SCAN", "program": "The DFT code and BoltzTraP2 26.3.1", "known_error": "In our tests on 28 metals, its plasma frequencies missed the measured ones by 13% in the median and were mostly too high, most of all in the magnets Fe and FeSn, at 1.7 and 2.6 times the measured."}, "notes": ["BoltzTraP2 interpolated the bands from 4427 irreducible k-points. The sums over the Fermi surface are at 300 K, without spin–orbit coupling, averaged over magnetic domains. The plasma frequency is Drude's, unscreened. All electrons are taken to have one mean free path λ, which isn't calculated. Correlations that make electrons heavier are left out.", "These are the figures of the magnetic order that is given, and can change much with that order.", "The remaining notes are on the crystal's structure and ground state.", "r²SCAN puts the magnetic metals Cr, Fe and Co too low in energy beside many of their compounds, so one that has been made can seem unstable, most of all where that element is among its competing phases.", "r²SCAN can give a metal moments that are too large, or that the real one lacks, and can choose the wrong order."], "structure": {"cell": {"a": 6.252, "c": 5.012}, "sites": [["Ta", "8m", 0.1478, 0.3302, 0], ["Fe", "2a", 0, 0, 0.25], ["Ge", "2c", 0.5, 0.5, 0.25]], "relaxed_in": "r²SCAN", "starting_structure": "a calculated one, made by putting other elements into a structure from the Materials Project or the Crystallography Open Database and relaxing it with the learned potential PET-OMat"}, "values": {"plasma_frequency_eV": 1.72, "rms_fermi_velocity_1e5_m_per_s": 1.83, "resistivity_times_mean_free_path_1e-16_ohm_m2": 34.8, "lowest_plasma_frequency_eV": 1.65, "highest_plasma_frequency_eV": 1.84, "resistivity_times_mean_free_path_along_best_axis_1e-16_ohm_m2": 33.1, "resistivity_times_mean_free_path_along_worst_axis_1e-16_ohm_m2": 38.8}, "ground_state": {"method": "r²SCAN", "program": "dft", "energy_above_hull_meV_per_atom": 44, "magnetic_order": "antiferromagnetic"}, "notes_on_the_results": {"notes": ["The plasma frequency is 1.65 eV in the ab plane and 1.84 along c, with a root mean square of 1.72. On their own k-mesh, these sums have 0.55 states per eV and atom at the Fermi level.", "The resistivity times λ is 33.1 × 10⁻¹⁶ Ω m² in the ab plane and 38.8 along c, with a harmonic mean of 34.8."]}, "run_times": {"this_property": ["r²SCAN single point with band energies, 28 runs (24 atoms, 216 k-points, spin-polarised): from 60 s (bands at 42 k-points) to 3.4 min (bands at 320 k-points) on 16 vCPUs (AMD EPYC), summing to 60 min.", "BoltzTraP2, band interpolation and Boltzmann transport, 5 runs (24 atoms, 24 bands): from 4 s (42 irreducible k-points) to 23 s (1,639 irreducible k-points) on 4 vCPUs (AMD EPYC), summing to 44 s.", "BoltzTraP2, band interpolation and Boltzmann transport (24 atoms, 24 bands, 4,427 irreducible k-points): 91 s on 32 vCPUs (AMD EPYC).", "Together these used 17 vCPU-hours."]}}